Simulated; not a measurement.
{"formula": "CuSc2NpO8", "space_group": "C2/m", "property": "refractive index and optical absorption", "method": {"name": "r²SCAN by independent particles, moved to HSE06's gap, without excitons, local fields, phonons or spin–orbit coupling", "program": "dft", "known_error": "In our test on pyrite, in which so large a shift was set by d levels, this method put the edge of absorption over 1 eV too high."}, "notes": ["The onsets share the error of HSE06's gap. In our three tests on gaps that end in an empty f level, HSE06 without spin–orbit coupling lay 0 to 1.1 eV above the measured optical gap.", "Coordinates of k are in the reciprocal axes of the conventional cell.", "The remaining notes are on the crystal's structure and ground state.", "Where empty 5f levels set the gap, that in r²SCAN can be far narrower than a hybrid functional's, and we haven't tested it against measurement."], "caution": "Some of these results are doubtful; see the notes after them.", "values": {"refractive_index_at_long_wavelengths": 2.36, "electronic_permittivity": 5.55, "refractive_index_at_589_nm": 2.56, "refractive_index_at_589_nm_by_polarisation": {"at 28° from a": 2.25, "at 35° from c": 2.65, "along b": 2.76}, "birefringence_at_long_wavelengths": 0.4, "birefringence_at_589_nm": 0.513, "abbe_number": null, "onset_of_direct_absorption_at_1_per_μm_eV": 2.65, "onset_above_band_gap_eV": 0.83, "onset_of_direct_absorption_at_10_per_μm_eV": 2.95, "direct_absorption_at_589_nm_per_μm": 0.021, "efficiency_of_an_ideal_solar_cell_0.5_μm_thick_by_direct_absorption_percent": 11.0}, "structure": {"cell": {"a": 6.999, "b": 6.465, "c": 6.535, "beta": 97.35}, "sites": [["Cu", "2a", 0, 0, 0], ["Sc", "4i", 0.4658, 0, 0.227], ["Np", "2c", 0, 0, 0.5], ["O", "4g", 0, 0.2901, 0], ["O", "4h", 0, 0.3052, 0.5], ["O", "4i", 0.172, 0, 0.2355], ["O", "4i", 0.2142, 0, 0.6988]], "relaxed_in": "r²SCAN", "starting_structure": "a calculated one from the Alexandria database"}, "ground_state": {"method": "r²SCAN", "program": "dft", "energy_above_hull_meV_per_atom": 109, "magnetic_order": "none"}, "notes_on_the_results": {"notes": ["The shift to HSE06's gap, of 1.26 eV, is probably set by d or f levels. It would then be false for the other transitions, and this spectrum far from the real one.", "Every transition is moved up by 1.26 eV, which makes the least direct gap 2.08 eV, as in HSE06. The band gap in HSE06 is 1.83 eV, and without phonons nothing is absorbed between the two.", "The transition across r²SCAN's least direct gap, at a point near k = (0.66, 0, −0.39), is forbidden or nearly so: its Kane energy 2|p|²/m is under 0.01 eV. No transition at that point up to 3.0 eV higher has a mean Kane energy of 1 eV.", "Direct absorption that is under 1 per μm, but can still matter in a thick piece, begins at the least direct gap of 2.08 eV.", "Some polarisation reaches 1 per μm at 2.18 eV, and at 2.68 eV all of them do, a spread of 0.51 eV. The first polarisation lies at 8° from a and the last at 39° from c, 36° apart. In between, the strongest absorption falls back to 1.1 per μm, at 2.54 eV.", "Up to 9 eV, the mean ε₂, smoothed by 0.1 eV, has peaks of 5.1 at 4.3 eV, 4.6 at 5.3 eV and 4.7 at 7.2 eV.", "Light of 589 nm lies above the direct gap, so the index there is the real part of a complex one, which we haven't tested and which can change fast with the wavelength. The mean index rises by 0.1965 from 656 to 486 nm, for an Abbe number of 8.0, which doesn't count, since the crystal absorbs at or near those wavelengths.", "Sunlight (AM1.5G) offers 18.9 mA/cm² above the band gap of 1.83 eV, of which a film 500 nm thick on a mirror, with no reflection at its front, absorbs 7.9 by direct transitions. With only the radiative loss of a perfect absorber with that gap, a film's efficiency would be 11.0%. That is as uncertain as the absorption near the edge.", "The shift exceeds the gap that it corrects, so the strength of the absorption near the edge is uncertain. With an empty 5f shell, the real absorption can begin far under HSE06's gap. UO₃'s begins about 1 eV under it (Wei et al., Chem. Sci. 16, 6744, 2025), and uranyl salts absorb from 2.5 eV (Skrodzki et al., Sci. Rep. 8, 11629, 2018), though our HSE06 gives UO₂F₂ a gap of 5.0 eV. If p, d or f levels of Np form a band edge, spin–orbit coupling mixes them, which can brighten a weak or forbidden transition, though not one that parity forbids, and can shrink the spread between polarisations. r²SCAN misplaces the f levels of Np, so the transitions from or to them are unreliable.", "If this gap lies between the filled and the empty d levels of Cu, HSE06 may overstate it, since in pyrite it sets such levels over 1 eV farther apart than GW does (Zhang and Jiang, 2021, Front. Chem. 9, 747972). The onsets would then be too high, and the index too low."]}, "run_times": {"this_property": ["HSE06 single point with band energies (12 atoms, 108 k-points, bands at 5 k-points): 3.4 min on 16 vCPUs (Intel Xeon).", "r²SCAN single point with independent-particle optics, 2 runs (12 atoms, 240 k-points): 48 s (1 k-point for the optics, 38 empty bands) and 31 min (56 empty bands, k·p interpolation between the k-points) on 4 vCPUs (Intel Xeon).", "Together these used 3.1 vCPU-hours."]}}